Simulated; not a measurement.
{"formula": "Ba3Mn2HfO9", "space_group": "P6_3/mmc", "property": "Bader charges", "method": {"name": "r²SCAN+U (U = 1.7 eV on Mn), with Bader's analysis of the density", "program": "our DFT code", "known_error": "In our tests on over 100 crystals, our DFT code's and VASP's mean charges of an element differed by 0.01 e in the median, and by about 0.3 e at most, in perchlorates, where our DFT code's match a calculation with all the electrons."}, "notes": ["Sites are numbered by element in the order of the structure's list, and are given only where an element's atoms differ by 0.05 e or more.", "A Bader charge is not an oxidation state: in a salt it's usually smaller, and in an alloy it also counts how the atoms share the space.", "Our own script averages the atoms' charges, and gives any maximum of the density on a bond between two like atoms of a non-metal or metalloid to those atoms.", "The values leave out spin–orbit coupling.", "The remaining notes are on the crystal's structure and ground state.", "In our tests on oxides, the gap in r²SCAN with a U missed measured ones by 0.5 eV on average, and was about as often too wide as too narrow.", "r²SCAN+U can choose the wrong magnetic order, or give one to a crystal that really has none."], "values": {"mean_charges_e": {"Ba": 1.6, "Mn": 1.98, "Hf": 2.65, "O": -1.27}, "charges_of_unlike_sites_e": {"O1": -1.17, "O2": -1.32}, "mean_basin_volumes_Å3": {"Ba": 21.4, "Mn": 6.7, "Hf": 9.7, "O": 12.4}}, "structure": {"cell": {"a": 5.73, "c": 14.01}, "sites": [["Ba", "2b", 0, 0, 0.25], ["Ba", "4f", "1/3", "2/3", 0.0947], ["Mn", "4f", "1/3", "2/3", 0.6588], ["Hf", "2a", 0, 0, 0], ["O", "6h", 0.522, 0.044, 0.25], ["O", "12k", 0.172, 0.344, 0.5845]], "relaxed_in": "r²SCAN+U (U = 1.7 eV on Mn)", "starting_structure": "a guess, made by putting other elements into another crystal's structure, and relaxing or resizing it with learned potentials"}, "ground_state": {"method": "r²SCAN+U", "program": "our DFT code", "energy_above_hull_meV_per_atom": 3, "magnetic_order": "antiferromagnetic"}, "run_times": {"this_property": ["Our DFT code, r²SCAN+U single point with Bader charges (30 atoms, 147 k-points, spin-polarised): 54 s on 16 vCPUs (AMD EPYC)."]}}